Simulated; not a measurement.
{"formula": "La2O2(CO3)", "space_group": "C2/c", "property": "band gap", "method": {"name": "HSE06, without phonons or spin–orbit coupling, but for the values that name the coupling", "program": "dft"}, "notes": ["HSE06's band edges were sought on its k-mesh, at points where the ground state's bands lie at or near their edges, and where its own levels pointed to a narrower gap. So a place that symmetry doesn't fix is usually taken from those bands, and is only rough.", "Coordinates of k are in the reciprocal axes of the conventional cell."], "values": {"band_gap_eV": 5.47, "gap_type": "direct", "valence_top_at": "near k = (0, 0, 0.31)", "conduction_bottom_at": "near k = (0, 0, 0.31)", "least_direct_gap_eV": 5.47, "band_gap_with_spin_orbit_eV": 5.47}, "structure": {"cell": {"a": 12.234, "b": 7.064, "c": 16.494, "beta": 104.3}, "sites": [["La", "8f", 0.0518, 0.0871, 0.4051], ["La", "8f", 0.1136, 0.4185, 0.5969], ["La", "8f", 0.2164, 0.419, 0.9055], ["C", "4e", 0, 0.804, 0.25], ["C", "8f", 0.1931, 0.223, 0.2498], ["O", "4e", 0, 0.9851, 0.25], ["O", "8f", 0.0235, 0.2838, 0.8205], ["O", "8f", 0.0667, 0.4157, 0.4475], ["O", "8f", 0.103, 0.0815, 0.559], ["O", "8f", 0.1248, 0.2682, 0.1799], ["O", "8f", 0.1743, 0.2658, 0.321], ["O", "8f", 0.2168, 0.3677, 0.7514], ["O", "8f", 0.2296, 0.0844, 0.9408]], "relaxed_in": "r²SCAN", "starting_structure": "a calculated one from the Materials Project"}, "ground_state": {"method": "r²SCAN", "program": "dft", "energy_above_hull_meV_per_atom": 0, "band_gap_eV": 4.35, "magnetic_order": "none"}, "notes_on_the_results": {"notes": ["Spin–orbit coupling doesn't change the gap in r²SCAN on this structure, and so is taken not to change HSE06's."], "on_the_method": {"known_error": "In our tests on crystals other than halides to which it gave 4 to 6 eV, HSE06 missed 14 measured band gaps by 0.4 eV on average, nearly always too narrow, and 28 edges of absorption by as much, either way."}}, "run_times": {"this_property": ["HSE06 single point with band energies (48 atoms, 9 k-points, bands at 6 k-points): 90 s on 16 vCPUs (AMD EPYC).", "r²SCAN+SOC single point with band energies (48 atoms, 15 k-points, with a search for the band edges over many further k-points): 84 s on 16 vCPUs (AMD EPYC).", "Together these used 46 vCPU-minutes.", "Of these, the runs added for a study of the band edges with spin–orbit coupling (methods run: r²SCAN+SOC) used 22 vCPU-minutes.", "A calculation may also rest on runs that weren't added for it."]}}